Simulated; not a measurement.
{"material": "La2Ir7", "space_group": "R-3m (166)", "method": "Plane-wave PAW DFT in our DFT code, on a perfect, fully ordered crystal, which may really be disordered, or stable only at another pressure or temperature. The main method, r²SCAN, relaxed it at 0 K within its space group, and searched its primitive cell for a lower electronic or magnetic state. Its Fermi surface is in r²SCAN, PBEsol, LAK (the meta-GGA of Lebeda, Aschebrock and Kümmel), HSE06 and r²SCAN with spin–orbit coupling, all from that structure and any moments, with no further search. Spin–orbit coupling is left out unless it's named. The interpolated bands were cut into sheets at a row of energies, for a thermal mean at 295 K, and Chambers's formula was summed over the electrons' semiclassical orbits on them, without magnetic breakdown. Except in any section on phonons, the scattering isn't calculated. Every state is assumed to have either the same mean free path λ or the same relaxation time, whose size then cancels from the weak-field Hall coefficient. In r²SCAN, PBEsol, LAK, HSE06 and r²SCAN with spin–orbit coupling the sheets are the program's coarser ones, since the run with the usual ones failed. The Hall tensors for assumed scattering in r²SCAN, PBEsol, LAK, HSE06 and r²SCAN with spin–orbit coupling, at 295 K, and any bands' parts of them, come instead from further runs, in which our own code summed the weak-field limit of Chambers's formula over the sheets' triangles, with no orbits. Those sheets were cut at the usual accuracy, though in HSE06 without the program's optional refinement. In r²SCAN with spin–orbit coupling that sum took a denser row of energies, since its terms change sharply with energy.", "definitions": "The Hall tensor R is that of E = (R B) × J, and is negative for electrons. Its mean is a third of its trace. The Hall density is 1/|eR|, from that mean, and counts the carriers only for a single round pocket. ρλ is the resistivity times an equal path, and its mean is that of the mean conductivity. The Hall mobility is the size of the mean R over the mean resistivity, so in an anisotropic metal it mixes directions. It's left out where the anisotropy is extreme, or puts it above the mobility for every choice of axes. The ballistic conductance is per area of the named plane. x lies along a, y in the plane of a and b, and z at right angles to both.", "tests": "Our tests, as shares of a Hall tensor's largest component (or of 0.5e-10 m³/C, if that is more), for assumed scattering: in the main method, finer meshes and sheets moved about 4,000 metals' tensors at 0 K by a median 0.3%, about one in 100 by over 10%, and the worst by 56%. Our own sum over the triangles stands in for the orbits where the usual sheets failed, where ρλ differs over tenfold between directions, or where the tensors at 0 and 295 K lie very far apart. In PBEsol, VASP with BoltzTraP2 repeated 131 cells of up to 8 atoms within a median 2.5% for equal paths and 5% for equal times, though a tenth were over about 20% off, and the worst 73%. The finer settings moved the mean transverse magnetoresistance at 100 T nm by a median 0.3% of itself and up to 20%, where it's over 0.001%. HSE06's k-mesh is twice as coarse as the others', and neither it nor the phonons' meshes were tested.", "lab_check": "Our Hall coefficients missed their lab check, which was fixed beforehand for equal paths. In 15 nonmagnetic compounds at room temperature, two of them silicides and none an aluminide, the main method's differed from the measured ones by a median 59%, with one sign wrong, and 5 of 14 elements' signs were wrong too. For equal times the compounds' differed by 57%, with no sign wrong. With the phonons' own scattering they differed by 39%, with no sign wrong, in the 14 that gave a value. Most of the measurements are of films or were read off figures, and three doubtful ones were left out. Other studies of three of our worst misses, which we looked for only afterwards, differ from those used by up to tenfold and lie nearer to ours, so these figures may overstate our errors up to twofold.", "series": ["The Ir–La system: Hall coefficients"], "doubts": ["Some of these results are doubtful; see the notes after them."], "with_the_phonons'_scattering": "Its phonons weren't calculated, so its stability is unchecked too.", "Hall_coefficient_at_295_K_for_assumed_scattering_1e-10_m3_C": {"r²SCAN": {"equal_mean_free_paths": {"field along a": 1.8, "field along c": 2.57, "mean": 2.06}, "equal_relaxation_times": {"field along a": 3.84, "field along c": 2.64, "mean": 3.44}}, "PBEsol": {"equal_mean_free_paths": {"field along a": 1.63, "field along c": 2.51, "mean": 1.92}, "equal_relaxation_times": {"field along a": 4.28, "field along c": 2.56, "mean": 3.71}}, "LAK": {"equal_mean_free_paths": {"field along a": 1.98, "field along c": 2.42, "mean": 2.13}, "equal_relaxation_times": {"field along a": 4.57, "field along c": 2.51, "mean": 3.88}}, "HSE06": {"equal_mean_free_paths": {"field along a": 2.33, "field along c": 1.5, "mean": 2.05}, "equal_relaxation_times": {"field along a": 3.35, "field along c": 1.95, "mean": 2.88}}, "r²SCAN with spin–orbit coupling": {"equal_mean_free_paths": {"field along a": 0.09, "field along c": -0.678, "mean": -0.166}, "equal_relaxation_times": {"field along a": 5.19, "field along c": 0.541, "mean": 3.64}}}, "its_mean_for_equal_paths": {"sign": "The methods disagree on its sign.", "range_across_methods_1e-10_m3_C": 2.3, "as_percent_of_their_mean_size": 140.0, "equal_times_give_the_opposite_sign_in": ["r²SCAN with spin–orbit coupling"]}, "from_that_mean": {"r²SCAN": {"sign": "as of holes", "Hall_density_1e22_per_cm3": 3.03, "Hall_density_per_atom": 0.554, "Hall_mobility_for_each_nm_of_path_cm2_V_s": 1.3}, "PBEsol": {"sign": "as of holes", "Hall_density_1e22_per_cm3": 3.24, "Hall_density_per_atom": 0.593, "Hall_mobility_for_each_nm_of_path_cm2_V_s": 1.21}, "LAK": {"sign": "as of holes", "Hall_density_1e22_per_cm3": 2.93, "Hall_density_per_atom": 0.537, "Hall_mobility_for_each_nm_of_path_cm2_V_s": 1.31}, "HSE06": {"sign": "as of holes", "Hall_density_1e22_per_cm3": 3.04, "Hall_density_per_atom": 0.556, "Hall_mobility_for_each_nm_of_path_cm2_V_s": 1.24}}, "by_band_in_r²SCAN_for_equal_paths": {"about": "The bands near the Fermi level, upwards in energy, but for those with next to no part. Two that a screw axis sticks together on a face of the zone count as one.", "bands": [{"percent_of_the_conductivity": 0.4, "part_of_the_mean_Hall_coefficient_1e-10_m3_C": 0.166}, {"percent_of_the_conductivity": 3.1, "part_of_the_mean_Hall_coefficient_1e-10_m3_C": 1.01}, {"percent_of_the_conductivity": 9.0, "part_of_the_mean_Hall_coefficient_1e-10_m3_C": 0.678}, {"percent_of_the_conductivity": 14.0, "part_of_the_mean_Hall_coefficient_1e-10_m3_C": 0.511}, {"percent_of_the_conductivity": 22.4, "part_of_the_mean_Hall_coefficient_1e-10_m3_C": 0.897}, {"percent_of_the_conductivity": 24.8, "part_of_the_mean_Hall_coefficient_1e-10_m3_C": 0.776}, {"percent_of_the_conductivity": 25.9, "part_of_the_mean_Hall_coefficient_1e-10_m3_C": -1.87}, {"percent_of_the_conductivity": 0.4, "part_of_the_mean_Hall_coefficient_1e-10_m3_C": -0.109}]}, "magnetoresistance": {"about": "The rise of the resistivity in a field, in % and to no finer than 0.001, for equal paths. It depends only on the field times the path. A mean is over fields and currents along x, y and z. These values have no lab check.", "transverse_mean": {"r²SCAN": {"100 T nm": 5.2, "1000 T nm": 98.0}, "PBEsol": {"100 T nm": 5.3, "1000 T nm": 99.0}, "LAK": {"100 T nm": 5.2, "1000 T nm": 97.0}, "HSE06": {"100 T nm": 4.1, "1000 T nm": 86.0}, "r²SCAN with spin–orbit coupling": {"100 T nm": 3.3, "1000 T nm": 92.0}}, "longitudinal_mean": {"r²SCAN": {"100 T nm": 2.5, "1000 T nm": 31.0}, "PBEsol": {"100 T nm": 2.7, "1000 T nm": 34.0}, "LAK": {"100 T nm": 2.5, "1000 T nm": 31.0}, "HSE06": {"100 T nm": 1.8, "1000 T nm": 23.0}, "r²SCAN with spin–orbit coupling": {"100 T nm": 1.5, "1000 T nm": 27.0}}, "in_r²SCAN_at_100_T_nm": {"field along x": {"current along x": 2.0, "current along y": 3.0, "current along z": 8.9}, "field along y": {"current along x": 3.0, "current along y": 2.0, "current along z": 8.9}, "field along z": {"current along x": 3.7, "current along y": 3.7, "current along z": 3.6}}}, "Fermi_surface": {"r²SCAN": {"rho_lambda_1e-16_ohm_m2": {"along a": 14.2, "along c": 20.7, "mean": 15.9}, "mean_speed_1e5_m_s": 2.92, "ballistic_conductance_1e15_S_m2": {"(0001)": 0.377, "(10-10)": 0.495, "(11-20)": 0.506, "(10-11)": 0.495}}, "PBEsol": {"rho_lambda_1e-16_ohm_m2": {"along a": 14.4, "along c": 20.0, "mean": 15.9}, "mean_speed_1e5_m_s": 2.67, "ballistic_conductance_1e15_S_m2": {"(0001)": 0.387, "(10-10)": 0.492, "(11-20)": 0.502, "(10-11)": 0.493}}, "LAK": {"rho_lambda_1e-16_ohm_m2": {"along a": 14.6, "along c": 20.9, "mean": 16.3}, "mean_speed_1e5_m_s": 2.92, "ballistic_conductance_1e15_S_m2": {"(0001)": 0.374, "(10-10)": 0.484, "(11-20)": 0.492, "(10-11)": 0.484}}, "HSE06": {"rho_lambda_1e-16_ohm_m2": {"along a": 14.0, "along c": 26.3, "mean": 16.6}, "mean_speed_1e5_m_s": 3.9, "ballistic_conductance_1e15_S_m2": {"(0001)": 0.324, "(10-10)": 0.493, "(11-20)": 0.504, "(10-11)": 0.492}}, "r²SCAN with spin–orbit coupling": {"rho_lambda_1e-16_ohm_m2": {"along a": 18.4, "along c": 30.8, "mean": 21.3}, "mean_speed_1e5_m_s": 1.88, "ballistic_conductance_1e15_S_m2": {"(0001)": 0.281, "(10-10)": 0.383, "(11-20)": 0.386, "(10-11)": 0.382}}}, "at_0_K": {"Hall_coefficient_1e-10_m3_C": {"r²SCAN": {"equal_mean_free_paths": {"field along a": 2.6, "field along c": 3.42, "mean": 2.87}, "equal_relaxation_times": {"field along a": 3.06, "field along c": 2.28, "mean": 2.8}}}, "largest_change_of_a_component_with_finer_meshes_and_sheets_in_r²SCAN": {"equal_mean_free_paths": {"1e-10_m3_C": 0.02, "percent_of_the_largest_component": 0.6}, "equal_relaxation_times": {"1e-10_m3_C": 0.012, "percent_of_the_largest_component": 0.4}}}, "copper_calculated_likewise": {"Hall_coefficient_at_295_K_1e-10_m3_C": {"with_the_phonons'_scattering": {"r²SCAN": -0.399, "PBEsol": -0.389, "RPBE": -0.477}, "equal_mean_free_paths": {"r²SCAN": -0.357, "PBEsol": -0.358, "LAK": -0.35, "HSE06": -0.375}, "equal_relaxation_times": {"r²SCAN": -0.452, "PBEsol": -0.453, "LAK": -0.444, "HSE06": -0.472}}, "transverse_magnetoresistance_at_100_T_nm_percent": {"r²SCAN": 0.027, "PBEsol": 0.027, "LAK": 0.027, "HSE06": 0.028}}, "structure_in_r²SCAN": {"conventional_cell": {"lengths_A": [5.3709, 5.3709, 39.5259], "angles_deg": [90.0, 90.0, 120.0]}, "primitive_vectors_A": [[2.6855, 1.5505, 13.1753], [-2.6855, 1.5505, 13.1753], [0.0, -3.1009, 13.1753]], "fractional_sites": [["La", 0.3525, 0.3525, 0.3525], ["La", 0.6475, 0.6475, 0.6475], ["La", 0.4496, 0.4496, 0.4496], ["La", 0.5504, 0.5504, 0.5504], ["Ir", 0.0, 0.0, 0.0], ["Ir", 0.112, 0.112, 0.112], ["Ir", 0.888, 0.888, 0.888], ["Ir", 0.2221, 0.2221, 0.2221], ["Ir", 0.7779, 0.7779, 0.7779], ["Ir", 0.0, 0.0, 0.5], ["Ir", 0.5, 0.0, 0.0], ["Ir", 0.0, 0.5, 0.0], ["Ir", 0.1073, 0.611, 0.1073], ["Ir", 0.1073, 0.1073, 0.611], ["Ir", 0.611, 0.1073, 0.1073], ["Ir", 0.8927, 0.389, 0.8927], ["Ir", 0.389, 0.8927, 0.8927], ["Ir", 0.8927, 0.8927, 0.389]]}, "notes_on_the_results": {"doubts": ["In HSE06 the program warned of a possible lower state, with a gap or unpaired spins, though true metals can get that warning too. None was searched for."]}, "run_times": ["relaxation of the crystal in our DFT code, with no result as it ran out of memory, 2 runs: 588 to 965 s each on 32 vCPUs (AMD EPYC).", "relaxation of the crystal in our DFT code, with no result as it ran out of memory: 134 s on one H100.", "relaxation of the crystal in our DFT code, with no result as it ran out of memory: 2,879 s on 60 vCPUs (Intel Xeon).", "r²SCAN relaxation of the crystal, with a search for lower electronic states, in our DFT code (18 atoms): 1,212 s on 32 vCPUs (AMD EPYC).", "r²SCAN Fermi sheets at 295 K, with their orbits in a magnetic field, in our DFT code, in which at least one calculation stopped for want of memory: 785 s on 16 vCPUs (Intel Xeon).", "r²SCAN Fermi sheets at 295 K, with their orbits in a magnetic field, in our DFT code (18 atoms): 629 s on 16 vCPUs (Intel Xeon).", "r²SCAN Fermi sheets at 0 K, with their orbits in a magnetic field, in our DFT code, 2 runs (18 atoms): 1,252 to 1,619 s each on 16 vCPUs (Intel Xeon).", "PBEsol Fermi sheets at 295 K, with their orbits in a magnetic field, in our DFT code, in which at least one calculation stopped for want of memory: 445 s on 16 vCPUs (Intel Xeon).", "PBEsol Fermi sheets at 295 K, with their orbits in a magnetic field, in our DFT code (18 atoms): 740 s on 16 vCPUs (Intel Xeon Platinum 8259CL).", "LAK Fermi sheets at 295 K, with their orbits in a magnetic field, in our DFT code, in which at least one calculation stopped for want of memory: 833 s on 16 vCPUs (Intel Xeon).", "LAK Fermi sheets at 295 K, with their orbits in a magnetic field, in our DFT code (18 atoms): 509 s on 16 vCPUs (AMD EPYC).", "HSE06 Fermi sheets at 295 K, with their orbits in a magnetic field, in our DFT code, in which at least one calculation stopped for want of memory: 519 s on 16 vCPUs (AMD EPYC).", "HSE06 Fermi sheets at 295 K, with their orbits in a magnetic field, in our DFT code (18 atoms): 757 s on 16 vCPUs (Intel Xeon).", "r²SCAN with spin–orbit coupling Fermi sheets at 295 K, with their orbits in a magnetic field, in our DFT code, in which at least one calculation stopped for want of memory, 2 runs: 304 to 454 s each on 16 vCPUs (AMD EPYC, Intel Xeon).", "r²SCAN with spin–orbit coupling Fermi sheets at 295 K, with their orbits in a magnetic field, in our DFT code (18 atoms): 432 s on 32 vCPUs (Intel Xeon).", "r²SCAN Fermi sheets at 295 K, for the sum over their triangles, in our DFT code, in which at least one calculation stopped for want of memory: 694 s on 16 vCPUs (Intel Xeon).", "r²SCAN Fermi sheets at 295 K, for the sum over their triangles, in our DFT code, in which at least one calculation stopped for want of memory: 185 s on 32 vCPUs (AMD EPYC).", "r²SCAN Fermi sheets at 295 K, for the sum over their triangles, in our DFT code (18 atoms): 1,690 s on 32 vCPUs (AMD EPYC).", "PBEsol Fermi sheets at 295 K, for the sum over their triangles, in our DFT code, in which at least one calculation stopped for want of memory, 2 runs: 524 to 671 s each on 16 vCPUs (Intel Xeon).", "PBEsol Fermi sheets at 295 K, for the sum over their triangles, in our DFT code, in which at least one calculation stopped for want of memory, 2 runs: 213 to 473 s each on 32 vCPUs (AMD EPYC, Intel Xeon).", "PBEsol Fermi sheets at 295 K, for the sum over their triangles, in our DFT code, 2 runs (18 atoms): 552 to 2,754 s each on 32 vCPUs (AMD EPYC, Intel Xeon).", "LAK Fermi sheets at 295 K, for the sum over their triangles, in our DFT code, in which at least one calculation stopped for want of memory, 2 runs: 462 to 470 s each on 16 vCPUs (Intel Xeon).", "LAK Fermi sheets at 295 K, for the sum over their triangles, in our DFT code, in which at least one calculation stopped for want of memory, 2 runs: 189 to 316 s each on 32 vCPUs (AMD EPYC).", "LAK Fermi sheets at 295 K, for the sum over their triangles, in our DFT code, 2 runs (18 atoms): 354 to 2,676 s each on 32 vCPUs (AMD EPYC).", "HSE06 Fermi sheets at 295 K, for the sum over their triangles, in our DFT code, in which at least one calculation stopped for want of memory: 798 s on 16 vCPUs (Intel Xeon).", "HSE06 Fermi sheets at 295 K, for the sum over their triangles, in our DFT code (18 atoms): 920 s on 32 vCPUs (Intel Xeon).", "r²SCAN with spin–orbit coupling Fermi sheets at 295 K, for the sum over their triangles, in our DFT code, in which at least one calculation stopped for want of memory, 3 runs: 281 to 592 s each on 16 vCPUs (AMD EPYC, Intel Xeon).", "r²SCAN with spin–orbit coupling Fermi sheets at 295 K, for the sum over their triangles, in our DFT code, in which at least one calculation stopped for want of memory, 3 runs: 431 to 591 s each on 32 vCPUs (AMD EPYC, Intel Xeon).", "r²SCAN with spin–orbit coupling Fermi sheets at 295 K, for the sum over their triangles, in our DFT code, 3 runs (18 atoms): 1,069 to 5,429 s each on 32 vCPUs (AMD EPYC, Intel Xeon)."]}